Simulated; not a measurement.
{"material": "amorphous SiO₂/largely crystalline HfO₂ with an oxide layer of 50% Mo and 50% Zr", "family": "dipole layers between amorphous silica and largely crystalline hafnia", "design": {"dopant": "Zr", "codopant": "Mo", "share": 50}, "added_cations_1e14_per_cm2": {"Mo": 3.63, "Zr": 3.63}, "method": "Learned potentials made this structure. NEP89 quenched the two films, and PET-MAD relaxed them, and then, with every mass set to 25 u, melted the middle of the stack at 5000 K, held it at 3200 K for 4.5 ps, cooled it to 1400 K in 9 ps and then to 100 K, and relaxed it. r²SCAN at 500 eV (PAW, Γ point, dipole correction) then relaxed it for up to 12 steps, towards 0.12 eV/Å. Atoms tagged 0 stayed where the potentials put them, and those tagged 2 moved as one body. The undoped stacks' and crystalline oxides' values were calculated beforehand in the DFT code, with the same PAW files. A threshold shift is the vacuum step of a blank, which is the same stack with a layer of HfO₂, less this stack's.", "check_against_measurements": "This method missed its check: for six elements, differences between mean shifts were 0.32 V off, where 0.25 was allowed and predicting no change gives 0.44. That supports a large change's direction, and not its size. The other quantities are unchecked. No measured shift was compared for Mo. No measured shift was compared for Zr.", "limits": "There is no silicon channel, gate metal or fixed charge, and the layer was put at the interface by hand. The potentials have no explicit long-range electrostatics. PET-MAD's energies favour large dipoles more than r²SCAN's do, so it probably exaggerates differences between layers. The slab's free faces can set its gap. The melt's height is fixed by an assumed volume for each oxide, which the added thickness mostly repeats.", "note": "This is one small glass. Its step scatters from glass to glass by 0.6 to 1.2 V, depending on the layer, so only the mean of many is a prediction. A state's shares are as the DFT code divides it among the atoms, and another division would give other shares.", "zero_of_the_shifts": "The blank only adds HfO₂ to HfO₂, which should shift nothing, yet its vacuum step lies 0.26 ± 0.05 V from that of the stack with no layer, for an unknown cause. So the zero of these shifts is unsure by about that much, and those from the blank were mostly more negative than the measured ones. This layer's mean shift is negative from the blank and positive from the stack with no layer, so the calculation doesn't show which way it moves a threshold.", "threshold_shift_of_all_cells_V": {"mean": -0.153, "standard_error": 0.071, "cells": 123, "mean_from_the_stack_with_no_layer": 0.115}, "r2SCAN": {"vacuum_step_hafnia_less_silica_eV": -1.607, "slab_gap_eV": 2.228, "highest_filled_state_shares": {"O": 0.95, "Si": 0.0, "Hf": 0.02, "Zr": 0.03, "Mo": 0.0}, "lowest_empty_state_shares": {"O": 0.4, "Si": 0.0, "Hf": 0.0, "Zr": 0.04, "Mo": 0.55}, "threshold_shift_V": -0.095, "largest_force_left_eV_per_angstrom": 0.072, "dopants": {"Mo": {"effective_coordination_number": 3.79, "oxygen_bond_angstrom": 1.771, "share_of_its_oxygens_on_Si": 0.07, "share_of_its_oxygens_on_Hf": 0.4}, "Zr": {"effective_coordination_number": 4.54, "oxygen_bond_angstrom": 2.029, "share_of_its_oxygens_on_Si": 0.31, "share_of_its_oxygens_on_Hf": 0.31}}, "Si_O_Si_bridges": 45, "oxygens_on_one_Si": 6, "O_O_bonds": 0}, "structure_from_the_learned_potentials": {"cell_angstrom": [10.5, 10.5, 30.0], "elements": "O O O O O Si Si Si Si O Si Si O O O O O O O O Si Si O O Si Si O O O O Si O O Si Si O O Si O O Si Si Si Si O Si O O O O O O Si Si O O O Si O O O O O Si O O O O O Si O O Hf O Hf Hf Hf Hf O O O O O O O O O O O Hf O O O O O O O O O O O O O O Hf Hf Hf O O O O O Hf Hf Hf O O O O O Hf Hf Hf Hf Hf Hf O Hf O Hf Hf O O O O O Hf Hf O O Hf O O O O O O O O Zr O Zr O O Mo Zr O O O O O Mo O O O O Zr O O Mo O Mo", "tags": "0110100111100100111001010110001111000011111110111000011100000000001110012211112111212112212221211212122112122121212112121221222211221111212221121111111111111111111111111111", "positions_angstrom": [[1.5, 6.109, 8.618], [1.135, 10.359, 11.597], [9.233, 0.227, 9.762], [9.453, 1.032, 5.291], [7.808, 2.056, 15.958], [4.208, 8.184, 6.296], [9.647, 2.476, 6.086], [8.919, 7.543, 12.872], [0.831, 8.817, 11.29], [3.727, 9.372, 10.504], [7.508, 3.798, 9.484], [3.072, 6.487, 8.485], [7.533, 4.379, 7.988], [9.211, 5.999, 12.485], [8.498, 3.562, 5.673], [2.8, 2.696, 7.61], [2.111, 1.551, 9.845], [0.71, 4.793, 11.368], [4.703, 7.628, 12.276], [9.347, 2.106, 7.649], [7.524, 4.675, 6.401], [9.717, 5.361, 11.092], [7.769, 8.031, 7.73], [3.943, 4.298, 11.504], [6.704, 9.218, 7.76], [0.289, 7.141, 8.932], [7.349, 7.843, 12.618], [3.265, 4.152, 5.526], [8.193, 6.123, 6.017], [9.105, 8.671, 5.49], [1.244, 1.409, 11.213], [6.09, 2.862, 12.193], [10.253, 2.075, 11.126], [6.38, 1.28, 12.367], [9.963, 10.041, 5.803], [0.976, 9.902, 5.283], [5.645, 8.907, 6.575], [2.952, 1.328, 8.475], [5.61, 0.506, 11.165], [1.979, 2.267, 12.382], [6.026, 6.896, 12.88], [3.569, 7.9, 11.164], [8.809, 1.43, 10.771], [5.555, 4.189, 11.474], [9.746, 6.491, 9.952], [2.338, 2.895, 6.054], [7.988, 1.042, 12.094], [3.614, 6.763, 10.002], [8.606, 4.362, 10.528], [3.351, 7.867, 7.65], [0.69, 3.065, 5.922], [9.98, 10.101, 7.425], [4.397, 5.188, 6.164], [4.966, 10.238, 9.919], [5.954, 9.183, 9.202], [6.237, 5.507, 12.082], [5.934, 4.643, 5.961], [2.359, 10.478, 5.898], [3.961, 5.355, 7.733], [3.424, 9.337, 5.476], [2.252, 0.192, 7.531], [2.692, 1.472, 5.304], [4.458, 0.77, 8.739], [8.807, 7.499, 6.623], [10.143, 7.243, 7.486], [4.354, 6.725, 5.55], [0.776, 8.498, 9.686], [7.797, 2.218, 9.738], [5.998, 4.122, 9.924], [9.003, 0.622, 8.206], [7.481, 0.161, 7.777], [2.076, 7.902, 11.858], [3.95, 5.043, 24.288], [5.1, 3.292, 24.713], [8.081, 8.471, 20.562], [5.697, 3.345, 19.455], [0.232, 6.723, 19.405], [0.174, 10.031, 19.188], [10.35, 3.302, 24.717], [1.543, 10.333, 20.816], [4.085, 10.237, 20.619], [1.592, 3.3, 21.083], [2.658, 3.3, 24.663], [9.332, 6.798, 20.907], [5.421, 5.044, 22.899], [4.544, 1.661, 19.056], [6.8, 6.75, 21.054], [5.42, 8.545, 22.896], [10.347, 10.301, 24.712], [5.597, 10.279, 19.05], [7.905, 10.3, 24.662], [7.947, 8.549, 22.705], [5.421, 1.547, 22.894], [6.905, 3.249, 21.081], [2.655, 10.297, 24.659], [10.491, 6.696, 17.136], [4.243, 4.735, 19.021], [2.699, 1.552, 22.704], [2.084, 2.253, 18.848], [2.698, 8.551, 22.7], [7.966, 7.81, 16.885], [5.097, 10.296, 24.709], [5.095, 6.794, 24.711], [2.224, 4.464, 16.603], [5.561, 6.631, 19.049], [1.286, 10.302, 23.186], [3.053, 1.602, 20.582], [7.948, 5.048, 22.707], [10.346, 6.798, 24.713], [4.045, 6.891, 20.404], [7.903, 6.802, 24.662], [6.565, 8.444, 19.145], [6.539, 3.296, 23.187], [8.44, 1.514, 20.707], [1.289, 3.302, 23.188], [5.18, 6.364, 17.149], [10.061, 1.492, 19.379], [7.95, 1.551, 22.706], [9.332, 10.142, 20.803], [7.907, 3.299, 24.664], [2.968, 5.026, 20.605], [3.948, 8.545, 24.285], [9.198, 8.549, 24.29], [8.22, 5.067, 20.638], [6.535, 6.796, 23.188], [9.201, 5.048, 24.291], [2.654, 6.801, 24.655], [3.953, 1.546, 24.288], [1.562, 6.818, 21.078], [0.323, 3.425, 19.412], [6.536, 10.297, 23.187], [0.17, 8.551, 22.9], [4.167, 3.272, 20.971], [10.012, 2.978, 17.347], [6.854, 5.059, 19.106], [9.409, 3.346, 20.919], [9.202, 1.551, 24.291], [2.891, 8.582, 20.555], [0.171, 1.554, 22.9], [2.699, 5.046, 22.702], [1.284, 6.8, 23.184], [1.577, 8.346, 19.003], [6.838, 10.492, 20.782], [0.169, 5.05, 22.898], [2.759, 5.339, 14.057], [6.034, 0.371, 17.235], [8.136, 5.262, 15.985], [0.228, 5.447, 14.858], [1.585, 5.096, 19.154], [6.052, 5.117, 15.843], [7.536, 2.024, 18.864], [5.625, 1.669, 15.638], [5.912, 6.546, 14.436], [1.632, 10.223, 17.316], [2.842, 8.996, 17.022], [3.432, 2.983, 17.484], [5.968, 0.821, 13.839], [3.636, 1.787, 16.05], [9.411, 0.128, 17.367], [9.944, 8.484, 12.059], [2.256, 7.438, 16.086], [9.034, 6.807, 16.085], [9.576, 5.05, 19.093], [9.505, 8.407, 19.04], [3.807, 9.615, 15.803], [5.492, 3.331, 17.315], [2.26, 4.187, 12.382], [9.269, 7.707, 14.468], [4.036, 8.893, 18.451], [1.78, 5.754, 15.494], [5.485, 3.58, 14.827], [8.743, 1.756, 17.398]]}, "structure_after_r2SCAN": {"cell_angstrom": [10.5, 10.5, 30.0], "elements": "O O O O O Si Si Si Si O Si Si O O O O O O O O Si Si O O Si Si O O O O Si O O Si Si O O Si O O Si Si Si Si O Si O O O O O O Si Si O O O Si O O O O O Si O O O O O Si O O Hf O Hf Hf Hf Hf O O O O O O O O O O O Hf O O O O O O O O O O O O O O Hf Hf Hf O O O O O Hf Hf Hf O O O O O Hf Hf Hf Hf Hf Hf O Hf O Hf Hf O O O O O Hf Hf O O Hf O O O O O O O O Zr O Zr O O Mo Zr O O O O O Mo O O O O Zr O O Mo O Mo", "tags": "0110100111100100111001010110001111000011111110111000011100000000001110012211112111212112212221211212122112122121212112121221222211221111212221121111111111111111111111111111", "positions_angstrom": [[1.5, 6.109, 8.618], [1.063, 10.381, 11.579], [9.178, 0.245, 9.775], [9.453, 1.032, 5.291], [7.439, 2.207, 15.941], [4.208, 8.184, 6.296], [9.647, 2.476, 6.086], [8.801, 7.587, 12.844], [0.75, 8.84, 11.277], [3.679, 9.387, 10.468], [7.428, 3.817, 9.486], [3.072, 6.487, 8.485], [7.533, 4.379, 7.988], [9.112, 6.047, 12.472], [8.498, 3.562, 5.673], [2.8, 2.696, 7.61], [2.097, 1.56, 9.841], [0.605, 4.777, 11.414], [4.597, 7.679, 12.282], [9.347, 2.106, 7.649], [7.524, 4.675, 6.401], [9.627, 5.369, 11.103], [7.769, 8.031, 7.73], [3.82, 4.354, 11.488], [6.704, 9.218, 7.76], [0.273, 7.124, 8.933], [7.243, 7.883, 12.531], [3.265, 4.152, 5.526], [8.193, 6.123, 6.017], [9.105, 8.671, 5.49], [1.198, 1.431, 11.19], [5.96, 2.897, 12.145], [10.204, 2.101, 11.09], [6.292, 1.329, 12.354], [9.963, 10.041, 5.803], [0.976, 9.902, 5.283], [5.645, 8.907, 6.575], [2.952, 1.328, 8.475], [5.584, 0.488, 11.164], [1.914, 2.282, 12.379], [5.929, 6.944, 12.839], [3.493, 7.928, 11.142], [8.745, 1.463, 10.768], [5.434, 4.232, 11.433], [9.72, 6.454, 9.928], [2.338, 2.895, 6.054], [7.916, 1.134, 12.109], [3.595, 6.776, 10.002], [8.487, 4.388, 10.569], [3.351, 7.867, 7.65], [0.69, 3.065, 5.922], [9.98, 10.101, 7.425], [4.397, 5.188, 6.164], [4.947, 10.228, 9.911], [5.944, 9.175, 9.2], [6.11, 5.548, 12.047], [5.934, 4.643, 5.961], [2.359, 10.478, 5.898], [3.961, 5.355, 7.733], [3.424, 9.337, 5.476], [2.252, 0.192, 7.531], [2.692, 1.472, 5.304], [4.458, 0.77, 8.739], [8.807, 7.499, 6.623], [10.143, 7.243, 7.486], [4.354, 6.725, 5.55], [0.699, 8.503, 9.679], [7.739, 2.24, 9.725], [5.906, 4.148, 9.888], [9.003, 0.622, 8.206], [7.481, 0.161, 7.777], [2.0, 7.926, 11.829], [3.551, 5.174, 24.233], [4.701, 3.423, 24.657], [7.686, 8.593, 20.496], [5.311, 3.464, 19.402], [-0.161, 6.847, 19.357], [-0.229, 10.152, 19.102], [9.951, 3.433, 24.661], [1.146, 10.465, 20.753], [3.689, 10.348, 20.554], [1.202, 3.421, 21.03], [2.259, 3.431, 24.608], [8.933, 6.932, 20.856], [5.022, 5.175, 22.844], [4.154, 1.779, 19.005], [6.399, 6.87, 20.994], [5.021, 8.676, 22.841], [9.948, 10.432, 24.656], [5.198, 10.384, 18.982], [7.506, 10.43, 24.607], [7.548, 8.68, 22.65], [5.022, 1.678, 22.838], [6.511, 3.377, 21.026], [2.257, 10.428, 24.604], [10.164, 6.729, 17.102], [3.861, 4.854, 18.969], [2.301, 1.683, 22.649], [1.701, 2.376, 18.801], [2.299, 8.682, 22.644], [7.617, 7.794, 16.835], [4.698, 10.427, 24.654], [4.696, 6.925, 24.656], [1.873, 4.584, 16.622], [5.162, 6.74, 18.962], [0.887, 10.433, 23.131], [2.659, 1.724, 20.528], [7.55, 5.179, 22.652], [9.947, 6.929, 24.657], [3.638, 7.028, 20.311], [7.505, 6.933, 24.607], [6.169, 8.556, 19.075], [6.14, 3.427, 23.132], [8.054, 1.639, 20.656], [0.89, 3.433, 23.133], [4.812, 6.451, 17.065], [9.671, 1.617, 19.329], [7.551, 1.682, 22.65], [8.935, 10.26, 20.734], [7.508, 3.43, 24.608], [2.582, 5.156, 20.55], [3.549, 8.676, 24.23], [8.8, 8.68, 24.235], [7.824, 5.195, 20.585], [6.136, 6.926, 23.132], [8.803, 5.179, 24.236], [2.255, 6.932, 24.6], [3.554, 1.676, 24.232], [1.162, 6.956, 21.024], [-0.065, 3.551, 19.365], [6.138, 10.428, 23.131], [-0.229, 8.682, 22.845], [3.778, 3.394, 20.917], [9.669, 3.1, 17.303], [6.461, 5.179, 19.044], [9.018, 3.47, 20.872], [8.803, 1.682, 24.236], [2.48, 8.711, 20.503], [-0.227, 1.685, 22.845], [2.3, 5.177, 22.647], [0.885, 6.931, 23.128], [1.181, 8.473, 18.933], [6.44, 10.627, 20.708], [-0.229, 5.181, 22.843], [2.433, 5.44, 14.1], [5.619, 0.485, 17.173], [7.819, 5.241, 15.985], [-0.134, 5.448, 14.864], [1.193, 5.224, 19.122], [5.736, 5.182, 15.804], [7.166, 2.16, 18.803], [5.286, 1.773, 15.569], [5.83, 6.613, 14.401], [1.244, 10.391, 17.288], [2.426, 9.14, 16.95], [3.068, 3.062, 17.431], [5.812, 0.908, 13.822], [3.28, 1.905, 15.965], [9.031, 0.247, 17.315], [9.867, 8.515, 12.065], [1.849, 7.566, 16.036], [8.701, 6.801, 16.042], [9.18, 5.174, 19.052], [9.103, 8.526, 18.968], [3.365, 9.759, 15.714], [5.122, 3.424, 17.252], [2.165, 4.207, 12.424], [9.04, 7.744, 14.46], [3.636, 9.03, 18.347], [1.397, 5.846, 15.505], [5.103, 3.691, 14.742], [8.391, 1.891, 17.366]]}, "run_times": ["melt and quench of 2 cells with the learned potential PET-MAD, 64 runs (172 atoms): 2,144 to 6,633 s each on 4 vCPUs (AMD EPYC, Intel Xeon).", "r²SCAN relaxation, 127 runs (172 atoms): 118 to 975 s each on 16 vCPUs (AMD EPYC, Intel Xeon).", "HSE06 single point, 4 runs (172 atoms): 532 to 841 s each on 16 vCPUs (AMD EPYC)."]}